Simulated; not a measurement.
{"formula": "YCuAs2", "space_group": "I4/mmm", "property": "optical response and colour of a metal", "method": {"name": "r²SCAN", "program": "dft", "known_error": "In our tests on 21 metals, its reflectance near 633 nm missed the measured one by 4 percentage points in the median, but by 19 to 28 in copper, TiN and AuAl₂, and in an earlier test by 38 in VN."}, "notes": ["The spectrum is that of independent particles, without local fields or spin–orbit coupling. The free electrons' damping isn't calculated, but taken as 0.1 eV. The transitions between bands are smeared by 0.1 eV, and their lifetimes, which would smooth peaks and dips, are left out.", "A reflectance is a flat surface's at normal incidence, and the colour is that of its mirror reflection in daylight. They and ε are means over polarisations. The film is free-standing and has that mean ε, and the sunlight is AM1.5G. The sphere is far smaller than the wavelength, and a value for a range is a mean over photon energy.", "r²SCAN puts the filled d bands of Cu too high, so any transitions from them begin too low, in a true metal by some tenths of an eV.", "The lowest plasmon is taken as the first energy at which ε₁ rises through zero with an ε₂ under 2, or under 5 if that zero is sharp. The strongest peak of energy loss can lie far higher. Over 8 eV ε₁ often grazes zero, so the plasmon can be many eV wide, and another zero could have counted. Its energy hasn't been tested against measurement."], "caution": "The crystal's structure or ground state is in some doubt; see the notes after the results.", "values": {"unscreened_plasma_energy_of_free_electrons_eV": 5.26, "least_unscreened_plasma_energy_over_polarisations_eV": 1.25, "polarisation_of_plasmon_and_onset": "across c", "lowest_plasmon_eV": 16.67, "interband_onset_eV": null, "reflectance_percent": {"450 nm": 44, "550 nm": 44, "633 nm": 49, "650 nm": 50}, "permittivity_at_633_nm": {"ε1": 3.1, "ε2": 13}, "interband_ε2": {"0.5 eV": 14, "0.75 eV": 18, "1 eV": 13, "1.25 eV": 10, "1.5 eV": 13, "2 eV": 13, "3 eV": 13, "5 eV": 8.1}, "colour_CIELAB": {"L*": 73, "a*": 4, "b*": 1, "C*": 4}, "sunlight_absorbed_by_an_opaque_piece_percent": 47, "daylight_through_a_10_nm_film_percent": 34, "width_of_hyperbolic_range_eV": 0.93, "absorption_of_a_small_sphere_in_water_um2_per_um3": {"400 to 700 nm": 15, "700 to 1350 nm": 5.8}, "mean_interband_ε2_from_800_to_2500_nm": 14}, "structure": {"cell": {"a": 3.88, "c": 19.921}, "sites": [["Y", "4e", 0, 0, 0.1182], ["Cu", "4d", 0, 0.5, 0.25], ["As", "4c", 0, 0.5, 0], ["As", "4e", 0, 0, 0.3285]], "relaxed_in": "r²SCAN", "starting_structure": "a calculated one from the Alexandria database"}, "ground_state": {"method": "r²SCAN", "program": "dft", "energy_above_hull_meV_per_atom": 17, "magnetic_order": "none"}, "notes_on_the_results": {"notes": ["The free electrons' plasma energy is 5.26 eV (6.4 across c and 1.3 along c). The plasmon is given for light polarised across c, where the crystal conducts best. That polarisation's ε₁ first rises through zero at 2.25 eV, but with an ε₂ of 11 that is too damped to count as a plasmon. The lowest zero that is sharp, or has little loss, is the plasmon at 16.67 eV.", "Up to 8 eV, the mean ε₂ of the transitions between bands has local peaks of 22 at 0.7 eV, 15 at 1.7 eV and 15 at 3.6 eV. For light polarised across c, the ε₂ of the transitions between bands is already over 1 at 0.3 eV, the lowest energy that is looked at, so no onset is given. A clear window, in which it stays under 1 just above the plasmon, is looked for only where the plasmon lies under 5 eV.", "At 633 nm, by axis, ε is −3.0 + 13i across c and 15 + 13i along c. Depending on the polarisation, it reflects 52% across c and 43% along c, a contrast of 9 points.", "The absorption of a small sphere of it in water has no strong, clear peak between 0.5 and 5 eV, but rises to 61 μm² per μm³ by 5 eV. The sphere's plasmon needs ε₁ near −3.5 and a small ε₂.", "From 0.31 eV to 1.24 eV the crystal is hyperbolic: ε₁ is negative for one polarisation and positive for another, and in both larger in size than ε₂. The loss matters least at 0.41 eV, where ε is −196 + 70i across c and 14 + 4.9i along c. Its lower end is set by the positive ε₁, and just beyond it ε is 5.8 + 7.0i along c. Its upper end is set by the negative ε₁, and just beyond it ε is −13 + 13i across c.", "The remaining notes are on the crystal's structure and ground state.", "The crystal lies 17 meV per atom above another structure of this formula, a measured one (COD 8100824) in space group P4/nmm."]}, "run_times": {"this_property": ["r²SCAN single point with independent-particle optics (8 atoms, 512 k-points, 115 bands, k·p interpolation between the k-points): 2.0 min on 4 vCPUs (AMD EPYC)."]}}